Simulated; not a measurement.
{"fragment": "SiH3OC(CF3)(CHC(CF3)(O))", "formula": "SiC5H4O2F6", "face": "Rh(111)", "about": "Part of a network of reactions for the thermal atomic layer deposition of Rh on itself. The slab was cut from the crystal at rev-vdW-DF2's lattice (a = 3.811 Å), and is 6.6 Å thick, with its lowest 50% of atoms held. In rev-vdW-DF2's tests of this slab with Cl, CO and an adatom, a finer k-mesh than the energies' moved an energy of adsorption by up to 0.01 eV (0.6%), a wider cell (where the site was the same) by 0.04 eV (2.1%), and more held layers by 0.06 eV (3.0%), where the percentages are of those energies' mean size. The clean slab has no moment in rev-vdW-DF2, but r²SCAN+rVV10 has a magnetic state that is 3 meV an atom lower, which isn't used.", "method": "Plane-wave PAW DFT. rev-vdW-DF2 made the structures and vibrations, from starts that learned potentials proposed, and r²SCAN+rVV10, optB88-vdW and RPBE are single points on those structures. optB88-vdW is close kin to rev-vdW-DF2, so their agreement shows little, and RPBE has no dispersion, so it binds large fragments too weakly. A star marks what is adsorbed. Each fragment is alone in its cell on a clean face, where a film that grows is crowded and rough. Energies are electronic, with no zero-point energy unless they say so. The slab is Rh100, with its lowest 50 atoms held, in a cell of 1.57 nm² by 27.5 Å, with a dipole correction. Its k-mesh is 2×2 shifted for structures and 3×3 for energies, which are extrapolated from a Gaussian smearing of 0.2 eV. Each energy had a search for lower electronic states. rev-vdW-DF2's also tested for a magnet, and the other methods have spin only where it found one. Free molecules and solids were relaxed in rev-vdW-DF2 too, in cells and meshes of their own, and each method has one cutoff for them and the slab. Atoms count as bonded within 1.22 times the sum of their covalent radii plus 0.1 Å, and hollows of different stacking aren't told apart. Wavenumbers are with the slab held still, so by the reduced mass the stretch of a bond to one of its atoms is too low, by up to about half where that atom is much the lighter.", "search": "The learned potential PET-MAD relaxed 112 starts, which were made by bringing the free molecule down onto the face, so a form that lies behind a barrier isn't among them. It then tried 96 changes to the lowest. Another learned potential relaxed 144 more starts. DFT relaxed 4 of the proposed structures.", "known_errors": ["Against 9 binding energies of H, O and small molecules on Ru, Rh and Ir, derived from measurements, the mean absolute error was 0.33 eV (29% of the mean size) in rev-vdW-DF2, 0.49 (43%) in r²SCAN+rVV10, 0.33 (29%) in optB88-vdW and 0.29 (25%) in RPBE. In rev-vdW-DF2, all of them were too strong. RPBE's error is mostly that of NH₃ and two alkanes, which it binds too weakly or not at all. In rev-vdW-DF2, 7 differences between them of over 0.2 eV (0.61 on average) were 25% off, and 100% had the right sign. So rev-vdW-DF2 missed our pass mark (0.2 eV and 25%, with differences under 50% off and 85% right in sign). Trends between faces are barely tested. No measured case had a halogen, a precursor or a large ligand, or was on Mo or a compound.", "A random 75 early fragments were searched again, about three times as hard and from another seed. In rev-vdW-DF2 that found a state over 0.1 eV lower (3% of a mean formation energy) in 6 of them, by at most 0.8 eV. The larger ones among them had had about 50 to 65 starts on PET-MAD, where later ones have 112."], "first_starts_that_became_something_else_on_PET-MAD": {"cyclo[C(CF3)CHC(CF3)OSiO]* + 3 H*": 43, "cyclo[C(CF3)CHC(CF3)OSiHO]* + 2 H*": 21, "SiHOC(CF3)(CHC(CF3)(O))* + 2 H*": 11, "SiH2OC(CF3)(CHC(CF3)(O))* + H*": 4, "others": 1}, "outcome": "No minimum was found in which it stays whole. In rev-vdW-DF2 the lowest of its starts relaxed to cyclo[C(CF3)CHC(CF3)OSiHO]* + 2 H*.", "run_times": ["a search for a fragment's poses with the learned potential PET-MAD (118 atoms): 2,991 s on 16 vCPUs (Intel Xeon).", "relaxations with a learned potential, and not DFT (118 atoms): 93 s on one shared H100.", "rev-vdW-DF2 relaxation of a slab, 5 runs (100 to 118 atoms): 59 to 1,997 s each on 16 vCPUs (AMD EPYC, Intel Xeon).", "rev-vdW-DF2 single point on a slab, with a search for lower electronic states, 2 runs (100 atoms): 39 to 933 s each on 16 vCPUs (AMD EPYC).", "r²SCAN+rVV10 single point on a slab, with a search for lower electronic states (100 atoms): 298 s on 16 vCPUs (AMD EPYC).", "optB88-vdW single point on a slab, with a search for lower electronic states (100 atoms): 86 s on 16 vCPUs (AMD EPYC).", "RPBE single point on a slab, with a search for lower electronic states (100 atoms): 68 s on 16 vCPUs (AMD EPYC)."]}